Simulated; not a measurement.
{"formula": "LaCrMnC2", "space_group": "I-4m2", "property": "electric field gradients and quadrupole couplings", "method": {"name": "r²SCAN", "program": "dft", "known_error": "In our tests on 74 crystals, none a known magnet or with a U, 83 quadrupole couplings lay typically 10% from the measured ones, but small ones can be far off, and in four salts with nearly degenerate d orbitals Fe's Mössbauer splittings were mostly 1.6 to 3 times too large."}, "notes": ["The gradients are for atoms at rest. Vzz is the tensor's principal value of largest size. A coupling is the size of eQVzz/h, for the isotope's tabulated quadrupole moment Q (Stone, IAEA, INDC(NDS)-0833, 2021).", "The gradients are those of the magnetic state, whose order, uneven filling of the orbitals or slight distortion can give a site a gradient or an asymmetry that the structure's symmetry forbids. Where it makes a site's atoms differ, the largest is given. An NQR line leaves out the hyperfine field of that order, which would split it.", "The remaining notes are on the crystal's structure and ground state.", "r²SCAN puts the magnetic metals Cr, Fe and Co too low in energy beside many of their compounds, so one that has been made can seem unstable, most of all where that element is among its competing phases.", "r²SCAN can give a metal moments that are too large, or that the real one lacks, and can choose the wrong order."], "caution": "Some of these results are doubtful; see the notes after them.", "structure": {"cell": {"a": 3.436, "c": 11.14}, "sites": [["La", "2a", 0, 0, 0], ["Cr", "2c", 0, 0.5, 0.25], ["Mn", "2d", 0, 0.5, 0.75], ["C", "4e", 0, 0, 0.3474]], "relaxed_in": "r²SCAN", "starting_structure": "a calculated one from the Alexandria database"}, "values": {"sites": {"La": {"Vzz_1e21_V_per_m2": -16.9, "asymmetry": 0.0, "isotope": "139La", "quadrupole_coupling_size_MHz": 84.1, "highest_NQR_line_MHz": 18.0}, "Cr": {"Vzz_1e21_V_per_m2": 3.33, "asymmetry": 0.0, "isotope": "53Cr", "quadrupole_coupling_size_MHz": 12.1, "highest_NQR_line_MHz": 6.04}, "Mn": {"Vzz_1e21_V_per_m2": 5.35, "asymmetry": 0.0, "Vzz_axis": "along c", "isotope": "55Mn", "quadrupole_coupling_size_MHz": 42.7, "highest_NQR_line_MHz": 12.8}, "C": {"Vzz_1e21_V_per_m2": -0.79, "asymmetry": 0.83}}}, "ground_state": {"method": "r²SCAN", "program": "dft", "energy_above_hull_meV_per_atom": 92, "magnetic_order": "ferrimagnetic"}, "notes_on_the_results": {"notes": ["By Löwdin's projections, Mn's d orbitals hold 5.66 electrons, and dxy + dx²−y² − (dxz + dyz)/2 − dz² is +0.06, with z along the axis of Vzz. These counts move charge from anions to cations, so they compare only between sites with like neighbours, and to about 0.03 electron. A positive imbalance makes Vzz more positive, but uneven p orbitals, which aren't counted, often outweigh it.", "At La, Cr and C, a coarser mesh of k-points may change the gradient by up to a quarter, or by 0.04 × 10²¹ V/m² where it is small.", "Where the asymmetry is near 1, Vzz's sign and axis say little.", "The remaining notes are on the crystal's structure and ground state.", "Against the structure on which the magnetic orders were first compared, the lowest one's relaxation strains the crystal by up to 1.6% and shifts atoms by up to 0.07 Å."]}, "run_times": {"this_property": ["r²SCAN single point with electric field gradients (5 atoms, 6,561 k-points, spin-polarised): 94 s on 16 vCPUs (AMD EPYC).", "r²SCAN single point with electric field gradients (5 atoms, 3,087 k-points, spin-polarised): 1.8 min on 4 vCPUs (AMD EPYC).", "r²SCAN single point (5 atoms, 1,568 k-points, spin-polarised): 77 s on 4 vCPUs (AMD EPYC).", "Together these used 37 vCPU-minutes."]}}